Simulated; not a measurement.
{"formula": "Ca3Al2Sn2", "space_group": "Immm", "property": "electric field gradients and quadrupole couplings", "method": {"name": "r²SCAN", "program": "dft", "known_error": "In our tests on 74 crystals, 83 quadrupole couplings of various elements lay typically 10% from the measured ones, and within 25% four times in five, though small ones can be far off."}, "notes": ["The gradients are for atoms at rest. Vzz is the tensor's principal value of largest size. A coupling is the size of eQVzz/h, for the isotope's tabulated quadrupole moment Q (Stone, IAEA, INDC(NDS)-0833, 2021). A site's number counts its element's sites in the structure's order.", "Spin–orbit coupling is left out, which can move the gradients at and beside Sn. In our tests it moved some heavy elements' by next to nothing, and Bi's in Bi₂Se₃ by over half."], "caution": "Some of these results are doubtful; see the notes after them.", "structure": {"cell": {"a": 4.375, "b": 4.692, "c": 19.216}, "sites": [["Ca", "2a", 0, 0, 0], ["Ca", "4j", 0.5, 0, 0.1832], ["Al", "4i", 0, 0, 0.435], ["Sn", "4j", 0.5, 0, 0.3543]], "relaxed_in": "r²SCAN", "starting_structure": "a calculated one from the Alexandria database"}, "values": {"sites": {"Ca1": {"Vzz_1e21_V_per_m2": -1.24, "asymmetry": 0.14, "isotope": "43Ca", "quadrupole_coupling_size_MHz": 1.23, "highest_NQR_line_MHz": 0.262}, "Ca2": {"Vzz_1e21_V_per_m2": 0.17, "asymmetry": 0.19, "isotope": "43Ca", "quadrupole_coupling_size_MHz": 0.167, "highest_NQR_line_MHz": 0.036}, "Al": {"Vzz_1e21_V_per_m2": -1.64, "asymmetry": 0.26, "Vzz_axis": "along c (towards a neighbouring Al)", "isotope": "27Al", "quadrupole_coupling_size_MHz": 5.83, "highest_NQR_line_MHz": 1.73}, "Sn": {"Vzz_1e21_V_per_m2": -3.38, "asymmetry": 0.0}}}, "ground_state": {"method": "r²SCAN", "program": "dft", "energy_above_hull_meV_per_atom": 10, "magnetic_order": "none"}, "notes_on_the_results": {"notes": ["By Löwdin's projections, Al's p orbital along the axis of Vzz holds 0.82 electrons, and the two across it 0.81 each on average. These counts move charge from anions to cations, so they compare only between sites with like neighbours, and to about 0.03 electron. In our tests an imbalance of under 0.2 electron followed the gradient poorly.", "At Ca1, Ca2 and Sn, a coarser mesh of k-points may change the gradient by up to a quarter, or by 0.04 × 10²¹ V/m² where it is small."]}, "run_times": {"this_property": ["r²SCAN single point with electric field gradients, 2 runs (7 atoms): 8 s (1,125 k-points) and 14 s (2,160 k-points) on 16 vCPUs (AMD EPYC).", "r²SCAN single point (7 atoms, 512 k-points): 24 s on 4 vCPUs (AMD EPYC).", "Together these used 7.5 vCPU-minutes."]}}